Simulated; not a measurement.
{"formula": "VCoRhZn", "space_group": "F-43m", "property": "optical response and colour of a metal", "method": {"name": "r²SCAN", "program": "dft", "known_error": "In our tests on 21 metals, its reflectance near 633 nm missed the measured one by 4 percentage points in the median, but by 19 to 28 in copper, TiN and AuAl₂, and in an earlier test by 38 in VN."}, "notes": ["The spectrum is that of independent particles, without local fields or spin–orbit coupling. The free electrons' damping isn't calculated, but taken as 0.1 eV. The transitions between bands are smeared by 0.1 eV, and their lifetimes, which would smooth peaks and dips, are left out.", "A reflectance is a flat surface's at normal incidence, and the colour is that of its mirror reflection in daylight. They and ε are means over polarisations. The film is free-standing and has that mean ε, and the sunlight is AM1.5G. The sphere is far smaller than the wavelength, and a value for a range is a mean over photon energy.", "These are the figures of the magnetic order that is given, and can change much with that order. The plasma energy and colour can be far off if the moments are false. Its magnetic order, with its orbitals, has less symmetry than the structure, and so adds to any difference between polarisations. Domains, or warmth, would average that part out.", "The lowest plasmon is taken as the first energy at which ε₁ rises through zero with an ε₂ under 2, or under 5 if that zero is sharp. The strongest peak of energy loss can lie far higher. Over 8 eV ε₁ often grazes zero, so the plasmon can be many eV wide, and another zero could have counted. Its energy hasn't been tested against measurement.", "The remaining notes are on the crystal's structure and ground state.", "r²SCAN puts the magnetic metals Cr, Fe and Co too low in energy beside many of their compounds, so one that has been made can seem unstable, most of all where that element is among its competing phases.", "r²SCAN can give a metal moments that are too large, or that the real one lacks, and can choose the wrong order."], "caution": "The crystal's structure or ground state is in some doubt; see the notes after the results.", "structure": {"cell": {"a": 5.87}, "sites": [["V", "4a", 0, 0, 0], ["Co", "4c", 0.25, 0.25, 0.25], ["Rh", "4d", 0.75, 0.75, 0.75], ["Zn", "4b", 0.5, 0.5, 0.5]], "relaxed_in": "r²SCAN", "starting_structure": "a calculated one from the Open Quantum Materials Database"}, "values": {"unscreened_plasma_energy_of_free_electrons_eV": 2.1, "lowest_plasmon_eV": 15.38, "interband_onset_eV": null, "reflectance_percent": {"450 nm": 62, "550 nm": 64, "633 nm": 62, "650 nm": 61}, "permittivity_at_633_nm": {"ε1": 16, "ε2": 45}, "interband_ε2": {"0.5 eV": 43, "0.75 eV": 39, "1 eV": 39, "1.25 eV": 33, "1.5 eV": 31, "2 eV": 47, "3 eV": 23, "5 eV": 8.4}, "colour_CIELAB": {"L*": 84, "a*": -1, "b*": 2, "C*": 2}, "sunlight_absorbed_by_an_opaque_piece_percent": 40, "daylight_through_a_10_nm_film_percent": 10, "width_of_hyperbolic_range_eV": null, "absorption_of_a_small_sphere_in_water_um2_per_um3": {"400 to 700 nm": 8.3, "700 to 1350 nm": 2.8}, "mean_interband_ε2_from_800_to_2500_nm": 37}, "ground_state": {"method": "r²SCAN", "program": "dft", "energy_above_hull_meV_per_atom": 26, "magnetic_order": "antiferromagnetic"}, "notes_on_the_results": {"notes": ["The free electrons' plasma energy is 2.10 eV (2.1 at 23° from b, 2.1 at 23° from a and 2.0 along c). The mean ε₁ first rises through zero at 0.23 eV, but with an ε₂ of 97 that is too damped to count as a plasmon. The lowest zero that is sharp, or has little loss, is the plasmon at 15.38 eV.", "Up to 8 eV, the mean ε₂ of the transitions between bands has a local peak of 47 at 2.0 eV. It is already over 1 at 0.3 eV, the lowest energy that is looked at, so no onset is given. A clear window, in which it stays under 1 just above the plasmon, is looked for only where the plasmon lies under 5 eV.", "At 633 nm, depending on the polarisation, the reflectance runs from 61 to 65%, a contrast of 3 points by the unrounded values.", "The absorption of a small sphere of it in water has no strong, clear peak between 0.5 and 5 eV, but rises to 63 μm² per μm³ by 5 eV. The sphere's plasmon needs ε₁ near −3.5 and a small ε₂.", "From 7.33 eV to 7.75 eV, ε₁ is negative for one polarisation and positive for another, and that is the widest of several such stretches. But to count as hyperbolic it has to be larger in size than ε₂ in both, and no such range is 0.05 eV wide. Within that stretch it comes nearest at 7.48 eV, where ε is −0.23 + 4.5i along c and 0.61 + 4.0i along a.", "The order of its spins splits polarisations that the structure makes alike, so its contrast between polarisations and any hyperbolic range may owe something to that order, and aren't given as values.", "The remaining notes are on the crystal's structure and ground state.", "In its magnetic order, a distortion strains the crystal by up to 0.3%, which is averaged out in the structure that is given."]}, "run_times": {"this_property": ["r²SCAN single point with independent-particle optics (8 atoms, 864 k-points, 123 bands, k·p interpolation between the k-points, spin-polarised): 5.7 min on 4 vCPUs (Intel Xeon)."]}}